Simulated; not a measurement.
{"formula": "C", "space_group": "Fd-3m", "property": "point defect", "of": {"defect": "Zn on C's site"}, "method": {"name": "DD-RSH-CAM supercell at one k-point, with the atoms relaxed from where r²SCAN left them after a search in PBEsol, and corrected for its size, with r²SCAN's changes of energy in a larger supercell of 280 atoms", "program": "VASP 6.6.1, with our DFT code for the band gap and the permittivities, and pydefect 0.10.1 for the correction", "known_error": "This sort of defect wasn't checked systematically, but donors' levels deeper than 0.1 eV were 0.4 eV from measured ones on average, and anion vacancies' 0.2 eV; those tests had no larger supercell and no relaxation in the hybrid. This method failed a later check on impurities of many sorts, though it would have passed without the cases in Ge. It missed 6 of 24 measured levels, and we allowed at most a fifth. With each missed one put at a band edge, it was off by 19% of the gap on average, and a guess of mid-gap by 28%. That leaves out 82 more, which it hadn't settled or hadn't been run for. Of the 17 in hosts other than Ge it missed 3, and was off by 14%, against that guess's 25%."}, "notes": ["Each charge's spin was chosen at a k-point that splits degenerate levels, and in PBEsol unless another came close there, so a higher one may be the true one. Only the nearest neighbours are listed, so longer bonds may be left out.", "The remaining notes are on the crystal's structure and ground state.", "A real form can lie above another if it is made at high pressure or temperature. DFT can also misrank two forms, as r²SCAN puts rutile above anatase, and hcp Co above bcc.", "The gap in r²SCAN is typically 20 to 30% too narrow, by our tests."], "caution": "Some of these results are doubtful; see the notes after them.", "values": {"host_band_gap_eV": 5.57, "stable_charges": [1, 0, -1, -2], "further_charges_may_be_stable": true, "transition_levels": [{"charges": "+1/0", "above_valence_band_eV": 1.3, "below_conduction_band_eV": 4.28}, {"charges": "0/-1", "above_valence_band_eV": 2.19, "below_conduction_band_eV": 3.39}, {"charges": "-1/-2", "above_valence_band_eV": 3.25, "below_conduction_band_eV": 2.33}]}, "structure": {"origin_choice": 2, "cell": {"a": 3.56}, "sites": [["C", "8a", 0.125, 0.125, 0.125]], "relaxed_in": "r²SCAN", "starting_structure": "a measured one from the Crystallography Open Database"}, "ground_state": {"method": "r²SCAN", "program": "our DFT code", "energy_above_hull_meV_per_atom": 113, "magnetic_order": "none"}, "notes_on_the_results": {"notes": ["Charges from +4 to −2 were calculated, in a supercell of 128 atoms whose images lie 10.1 Å apart. There, at one mean-value k-point, away from Γ, VASP relaxed 21 defect structures with PBEsol, and then, with r²SCAN, the best at each charge that the defect held. A relaxation stops, often at its first step in the second functional, once it is predicted to gain under 4 meV more in the first or 8 meV in the second, and that gain is counted. One that runs out of steps may have up to 50 meV left. The size correction (after Kumagai and Oba) uses a static permittivity of 5.8.", "VASP then relaxed the perfect cell and seven of the defect's structures in DD-RSH-CAM, on the same lattice. The perfect cell's atoms hardly moved. The valence-band top is the perfect cell's highest level, moved by r²SCAN's step from its k-point to the true top, and the gap of 5.6 eV is DD-RSH-CAM's by our DFT code. DD-RSH-CAM's share of exact exchange falls from 100% at short range to 17% at long range, which is the inverse of the crystal's electronic permittivity, and is half way between at 0.3 Å.", "With r²SCAN, VASP also relaxed the states that are stable or nearly so in a larger supercell, of 280 atoms whose images lie 12.8 Å apart, and corrected them likewise. That changed their energies by −0.19 eV at +1, +0.04 eV at 0, −0.12 eV at −1 and −0.41 eV at −2. DD-RSH-CAM wasn't run in that cell, and its energies at those charges are given the same changes. A still larger cell might move a level by up to as much again, either way.", "Not every state passed its checks in the larger supercell: at a charge of +2, a carrier that was held in the first cell didn't stay localised there. So that cell gives no settled energy at a charge of +2. Any figure for that charge is only rough, and takes its change from the nearest states that passed, as −0.19 eV at +2.", "As the Fermi level rises through the gap, the defect's charge goes from +1 to 0, then −1, then −2. (+1/0) lies 1.30 eV above the valence-band top and 4.28 eV below the conduction-band bottom. (0/−1) lies 2.19 eV above the valence-band top and 3.39 eV below the conduction-band bottom. (−1/−2) lies 3.25 eV above the valence-band top and 2.33 eV below the conduction-band bottom.", "At a charge of −2, it has 4 C at 1.79 Å, where C had 4 C at 1.54 Å. At a charge of −1, with one unpaired electron and 67% of the atoms' spin on two C and one Zn, it has 4 C at 1.78 to 1.83 Å, where C had 4 C at 1.54 Å. At a charge of 0, with two unpaired electrons and 56% of the atoms' spin on one Zn and two C, it has 4 C at 1.78 to 1.84 Å, where C had 4 C at 1.54 Å. At a charge of +1, with three unpaired electrons and 69% of the atoms' spin on one Zn and four C, it has 4 C at 1.83 Å, where C had 4 C at 1.54 Å.", "The defect's own relaxation in DD-RSH-CAM gained 0.11 eV at +4, 0.06 eV at +3, 0.03 eV at +2, 0.02 eV at +1, 0.02 eV at 0, 0.01 eV at −1 and 0.02 eV at −2.", "No figures are given for its capture of a hole at a charge of −2, since the larger supercell changed the energies of the two charges very unequally, but the atoms' relaxation between them was calculated only in the smaller one.", "In r²SCAN another spin lay about as low at a charge of +1. The hybrid wasn't run with that spin, so such a charge may be more stable than it seems here.", "The functionals HSE06 and DD-RSH-CAM agree that this defect can turn positive (a donor level) or negative (an acceptor level), and that it is stable at a charge of +1, 0, −1 and −2. A level counts here however deep it is, and needn't dope the crystal. Further charges may be stable in each. The defect has no settled list of charges in r²SCAN. Of the levels that can be compared, (−1/−2) differs most: r²SCAN, HSE06 and DD-RSH-CAM put it 61%, 58% and 58% of the way up their gaps, and differ by 3% of the gap. Levels that aren't settled in r²SCAN are left out of this comparison, and the functionals may differ more on those. These results aren't independent: each hybrid starts from r²SCAN's structures and spins and tries no other charge, and r²SCAN takes HSE06's band edges.", "The remaining notes are on the crystal's structure and ground state.", "Another structure of this formula, a measured one (COD 1200018) in space group R-3m, whose strongest bonds, judged by their lengths, form layers, lies 113 meV per atom below the crystal."]}, "run_times": {"this_property": ["Our DFT code, r²SCAN DFPT permittivity and Born charges with their ground state (2 atoms, 9×9×9 k-mesh, further k-points of its own for the field's response): 3 s on 4 vCPUs (Intel Xeon 6975P-C).", "Our DFT code, RPA@r²SCAN dielectric matrix at one q-point with its ground state (2 atoms, 3×3×3 k-mesh, 101 empty bands, 150 eV screening cutoff): 1 s on 4 vCPUs (AMD EPYC).", "Our DFT code, DD-RSH-CAM single point (2 atoms, 432 k-points): 1 s on 16 vCPUs (AMD EPYC).", "Our DFT code, DD-RSH-CAM's screened stand-in single point with band energies (2 atoms, 432 k-points, bands at 2 k-points): 2 s on 16 vCPUs (AMD EPYC).", "Our DFT code, r²SCAN single point (2 atoms, 9×9×9 k-mesh): 3 s on 4 vCPUs (AMD EPYC).", "Our DFT code, HSE06 single point with band energies (2 atoms, 432 k-points, bands at 2 k-points): 3 s on 16 vCPUs (Intel Xeon).", "Our DFT code, r²SCAN single point with band energies (2 atoms, 12×12×12 k-mesh, bands at 4 k-points): 2 s on 4 vCPUs (AMD EPYC).", "Our DFT code, r²SCAN DFPT Γ-point phonons, permittivity and Born charges with their ground state (2 atoms, 9×9×9 k-mesh, further k-points of its own for the field's response): 4 s on 4 vCPUs (AMD EPYC).", "pydefect, finite-size charge corrections, 37 runs: 1 to 4 s each on 4 vCPUs (AMD EPYC), summing to 88 s.", "Its runs, timed or not, include those on the perfect crystal, and the semilocal search for the defect's structures."]}}